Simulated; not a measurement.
{"formula": "Na2PbP2O7", "space_group": "P-1", "property": "electronic permittivity and Born charges", "method": {"name": "HSE06 perturbation theory, with the ions held, on the structure from r²SCAN", "program": "dft", "known_error": "In our tests of HSE06 on 19 crystals without moments, the electronic permittivity was typically 2% from the measured one, and at worst 35% too low."}, "notes": ["The indices and the reflectance, at normal incidence, hold well below the gap and above the vibrations, and the polarisability is by Clausius and Mossotti's relation. A single permittivity is a mean over directions, and the single index and the reflectance follow from the mean electronic permittivity. The principal indices are listed lowest first, and the birefringence is their spread.", "Tensors have x along a and y in the plane of a and b, and a Born tensor is that of the atom at its site's listed position, with a row for each direction of the field. An element's sites are numbered in the structure's order.", "The structure's stability wasn't tested in HSE06.", "The values leave out spin–orbit coupling.", "The remaining notes are on the crystal's structure and ground state.", "The gap in r²SCAN is typically 20 to 30% too narrow, by our tests.", "With spin–orbit coupling a gap in r²SCAN is usually too narrow, so it needn't be nearer the real one than the gap without."], "values": {"electronic_permittivity": 2.83, "refractive_index": 1.68, "principal_refractive_indices": [1.644, 1.697, 1.707], "birefringence": 0.063, "reflectance_below_the_gap": 0.065, "electronic_polarisability_Å3_per_formula_unit": 14.3, "electronic_permittivity_tensor": [[2.88, 0, 0], [0, 2.91, 0], [0, 0, 2.7]], "born_charges_e": [{"site": "Na1", "mean": 1.17, "tensor": [[1.1, 0, 0.03], [0.02, 1.05, -0.01], [0.06, 0.11, 1.35]]}, {"site": "Na2", "mean": 1.16, "tensor": [[1.12, 0.06, -0.01], [0.03, 1.17, 0.03], [-0.04, -0.05, 1.19]]}, {"site": "Pb", "mean": 3.07, "tensor": [[3.25, 0.02, 0.07], [0.1, 3.25, 0.1], [0.13, 0.1, 2.72]]}, {"site": "P1", "mean": 3.33, "tensor": [[3.17, -0.25, 0.38], [-0.61, 4.0, 0.52], [-0.24, -0.35, 2.83]]}, {"site": "P2", "mean": 3.56, "tensor": [[3.98, 0.02, -0.24], [0.07, 3.37, -0.41], [0, 0.48, 3.33]]}, {"site": "O1", "mean": -1.72, "tensor": [[-2.03, 0.49, -0.09], [0.59, -1.91, -0.12], [0.07, 0.05, -1.2]]}, {"site": "O2", "mean": -1.87, "tensor": [[-1.1, 0.28, 0.02], [0.54, -3.16, -0.3], [0.13, 0.02, -1.34]]}, {"site": "O3", "mean": -1.81, "tensor": [[-2.57, -0.6, -0.6], [-0.57, -1.3, -0.14], [-0.45, -0.21, -1.56]]}, {"site": "O4", "mean": -1.83, "tensor": [[-2.41, 0.66, 0.76], [0.56, -1.47, -0.15], [0.65, -0.26, -1.61]]}, {"site": "O5", "mean": -1.61, "tensor": [[-1.29, -0.08, -0.02], [-0.1, -1.49, -0.29], [-0.12, -0.69, -2.05]]}, {"site": "O6", "mean": -1.67, "tensor": [[-1.76, -0.14, -0.45], [-0.11, -1.36, -0.09], [-0.37, 0.01, -1.89]]}, {"site": "O7", "mean": -1.79, "tensor": [[-1.46, -0.47, 0.14], [-0.51, -2.14, 0.87], [0.19, 0.79, -1.77]]}]}, "structure": {"cell": {"a": 5.502, "b": 6.915, "c": 9.371, "alpha": 105.9, "beta": 96.77, "gamma": 108.7}, "sites": [["Na", "2i", 0.0909, 0.2856, 0.4927], ["Na", "2i", 0.3488, 0.6325, 0.2711], ["Pb", "2i", 0.1378, 0.1306, 0.8732], ["P", "2i", 0.2512, 0.6374, 0.8589], ["P", "2i", 0.4776, 0.8602, 0.6577], ["O", "2i", 0.0143, 0.6941, 0.8168], ["O", "2i", 0.2163, 0.4076, 0.7605], ["O", "2i", 0.2357, 0.0258, 0.342], ["O", "2i", 0.3257, 0.0134, 0.6748], ["O", "2i", 0.332, 0.6553, 0.5241], ["O", "2i", 0.3441, 0.6793, 0.027], ["O", "2i", 0.4962, 0.7978, 0.8137]], "relaxed_in": "r²SCAN", "starting_structure": "a measured one from the Crystallography Open Database"}, "ground_state": {"method": "r²SCAN", "program": "dft", "energy_above_hull_meV_per_atom": 0, "magnetic_order": "none"}, "run_times": {"this_property": ["HSE06 single point (24 atoms, 12 k-points): 18 s on 16 vCPUs (AMD EPYC).", "HSE06 DFPT permittivity and Born charges with their ground state (24 atoms, 12 k-points, further k-points of its own for the field's response): 1.9 min on 16 vCPUs (AMD EPYC).", "Together these used 36 vCPU-minutes."]}}